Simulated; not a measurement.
{"formula": "LaFeCoC2", "space_group": "I-4m2", "property": "electron–phonon coupling and superconductivity", "method": {"name": "Harmonic phonons and their coupling to the electrons by linear response in r²SCAN, without spin–orbit coupling, and then the isotropic Eliashberg equations, with an assumed μ* of 0.13, the conventional value (arXiv:cond-mat/9604124), which we take at the phonons' root mean square energy", "program": "dft", "known_error": "In our tests on 39 superconductors it gave 0.3 to 5.5 times the measured transition temperature, and typically 1.3 times, on 20 its λ was typically 1.5 times the value inferred from experiment, and a few metals that hardly superconduct, or don't, got transitions of up to 12 K."}, "notes": ["The mesh of phonons stands for a supercell 14 Å wide. The electrons' smearing of 0.4 eV, with which the phonons were calculated, can hide a weak charge-density wave. For the sums over the Fermi surface, the phonons and their coupling were interpolated onto a much denser mesh.", "A transition temperature of zero means that none was found down to 0.1 K.", "The remaining notes are on the crystal's structure and ground state.", "r²SCAN puts the magnetic metals Cr, Fe and Co too low in energy beside many of their compounds, so one that has been made can seem unstable, most of all where that element is among its competing phases."], "structure": {"cell": {"a": 3.4, "c": 10.524}, "sites": [["La", "2a", 0, 0, 0], ["Fe", "2c", 0, 0.5, 0.25], ["Co", "2d", 0, 0.5, 0.75], ["C", "4e", 0, 0, 0.3362]], "relaxed_in": "r²SCAN", "starting_structure": "a calculated one from the Alexandria database"}, "values": {"electron_phonon_coupling_lambda": 0.28, "lambda_by_the_element_that_moves": {"La": 0.11, "Fe": 0.05, "Co": 0.05, "C": 0.08}, "three_lowest_branches_share_of_lambda_percent": 38, "most_strongly_coupled_share_of_the_zone_that_gives_half_of_lambda_percent": 41, "superconducting_temperature_K": 0.0, "superconducting_temperature_at_other_mu_star_K": {"0.10": 0, "0.16": 0}, "superconducting_temperature_anisotropic_K": 0.0, "sommerfeld_coefficient_with_phonon_enhancement_mJ_per_K2_per_mol_of_formula_units": 5.8, "states_of_both_spins_at_fermi_level_per_eV_per_atom": 0.38, "plasma_energy_eV": 3.8, "root_mean_square_fermi_speed_1e6_m_per_s": 0.42, "coupling_weighted_logarithmic_mean_phonon_energy_meV": 25, "coupling_weighted_root_mean_square_phonon_energy_meV": 40, "lambda_times_mean_square_phonon_energy_meV2": 450, "phonon_energy_below_which_half_of_lambda_lies_meV": 22, "highest_phonon_energy_meV": 80}, "ground_state": {"method": "r²SCAN", "program": "dft", "energy_above_hull_meV_per_atom": 151, "magnetic_order": "none"}, "notes_on_the_results": {"notes": ["With an eighth of the points on the mesh for the Fermi surface, λ comes out within 1%. The full mesh's density of states is within 3% of the converged one. The phonons' own mesh wasn't refined. At q = (0.5, 0, 0.5) in the reciprocal axes of the cell that is given, where a distortion would double the primitive cell, the phonons are merely interpolated, so an instability there could be missed."]}, "run_times": {"this_property": ["r²SCAN single point, 2 runs (5 atoms): 6 s (147 k-points) and 11 s (1,600 k-points) on 4 vCPUs (Intel Xeon).", "r²SCAN relaxation (5 atoms, 800 k-points, 2 steps): 14 s on 4 vCPUs (Intel Xeon).", "r²SCAN DFPT electron–phonon coupling with its ground state, Boltzmann resistivity and Eliashberg equations (5 atoms, 256 k-points, 32-point q-mesh, 6,912-point fine k- and q-mesh): 29 min on 16 vCPUs (Intel Xeon).", "Together these used 7.8 vCPU-hours."]}}